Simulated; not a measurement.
{"formula": "Al5C3N", "space_group": "P6_3mc", "property": "point defect", "of": {"defect": "N on Al's site", "site": ["Al", "2b", "1/3", "2/3", 0.8946]}, "method": {"name": "DD-RSH-CAM supercell at one k-point, with the atoms held where r²SCAN left them after a search in PBEsol, and corrected for its size", "program": "VASP 6.6.1, with our DFT code for the band gap and the permittivities, and pydefect 0.10.1 for the correction", "known_error": "This sort of defect wasn't checked systematically, but donors' levels deeper than 0.1 eV were 0.4 eV from measured ones on average, and anion vacancies' 0.2 eV."}, "notes": ["Each charge's spin was chosen in PBEsol, at a k-point that splits degenerate levels, so a higher one may be the true one. Only the nearest neighbours are listed, so longer bonds may be left out.", "The exact exchange is cut off at 7.0 Å, the radius of a sphere of the supercell's volume, but the nearest images lie only 8.7 Å apart. So electrons partly exchange with their own copies, which lowers the valence band, and can put a level in DD-RSH-CAM too high in the gap by some tenths of an eV.", "The remaining notes are on the crystal's structure and ground state.", "A real form can lie above another if it is made at high pressure or temperature. DFT can also misrank two forms, as r²SCAN puts rutile above anatase, and hcp Co above bcc.", "The gap in r²SCAN is typically 20 to 30% too narrow, by our tests."], "caution": "Some of these results are doubtful; see the notes after them.", "structure": {"cell": {"a": 3.289, "c": 21.682}, "sites": [["Al", "2a", 0, 0, 0], ["Al", "2a", 0, 0, 0.1883], ["Al", "2b", "1/3", "2/3", 0.0846], ["Al", "2b", "1/3", "2/3", 0.3028], ["Al", "2b", "1/3", "2/3", 0.8946], ["C", "2a", 0, 0, 0.0985], ["C", "2a", 0, 0, 0.3455], ["C", "2b", "1/3", "2/3", 0.9817], ["N", "2b", "1/3", "2/3", 0.218]], "relaxed_in": "r²SCAN", "starting_structure": "a measured one from the Crystallography Open Database"}, "values": {"host_band_gap_eV": 1.89, "stable_charges": [0, -1, -2], "further_charges_may_be_stable": true, "transition_levels": [{"charges": "0/-1", "above_valence_band_eV": 1.72, "below_conduction_band_eV": 0.17}, {"charges": "-1/-2", "above_valence_band_eV": 1.79, "below_conduction_band_eV": 0.1}]}, "ground_state": {"method": "r²SCAN", "program": "our DFT code", "energy_above_hull_meV_per_atom": 55, "magnetic_order": "none"}, "notes_on_the_results": {"notes": ["Charges from +2 to −2 were calculated, in a supercell of 126 atoms whose images lie 8.7 Å apart. There, at one mean-value k-point, away from Γ, VASP relaxed 20 defect structures with PBEsol, and then, with r²SCAN, the best at each charge that the defect held. A relaxation stops, often at its first step in the second functional, once it is predicted to gain under 4 meV more in the first or 8 meV in the second, and that gain is counted. One that runs out of steps may have up to 50 meV left. The size correction (after Kumagai and Oba) uses a static permittivity of 13.8 to 14.4 by axis. Of three sites it is on the one that is lowest at a charge of +2, by 0.28 and 2.78 eV in PBEsol. Its other charges were started only there, and on another site its levels may differ. Of the five sites that Al has, only three were calculated.", "VASP then ran DD-RSH-CAM on three of the defect's structures and on the perfect cell, with the atoms held. Those are the states that were stable in r²SCAN or might become so, and the hybrid hasn't tested any other charge. The valence-band top is the perfect cell's highest level, moved by r²SCAN's step from its k-point to the true top, and the gap of 1.9 eV is DD-RSH-CAM's by our DFT code. DD-RSH-CAM's share of exact exchange falls from 100% at short range to 15% at long range, which is the inverse of the crystal's electronic permittivity, and is half way between at 0.4 Å.", "As the Fermi level rises through the gap, the defect's charge seems to go from 0 to −1, then −2. (0/−1) lies 1.72 eV above the valence-band top and 0.17 eV below the conduction-band bottom. (−1/−2) lies 1.79 eV above the valence-band top and 0.10 eV below the conduction-band bottom. No positive state was found to be stable in the gap.", "Counting from the valence-band top, the study from r²SCAN's energies, in HSE06's gap of 1.6 eV, has (0/−1) at 1.45 eV; (−1/−2) at 1.55 eV. That puts (0/−1) 0.17 eV and (−1/−2) 0.08 eV below HSE06's conduction-band bottom.", "At a charge of 0, it has 1 C at 1.20 Å, where Al had 4 C at 1.89 to 2.18 Å (of which 3 C are now 2.86 to 3.56 Å away), and lies 1.3 Å off the site. At a charge of −1, with one unpaired electron and 66% of the atoms' spin on one N, it has 1 C at 1.26 Å, where Al had 4 C at 1.89 to 2.18 Å (of which 3 C are now 2.78 to 3.34 Å away), and lies 1.1 Å off the site. At a charge of −2, with two unpaired electrons and 64% of the atoms' spin on one N, it has 1 C at 1.34 Å, where Al had 4 C at 1.89 to 2.18 Å (of which 3 C are now 2.71 to 3.33 Å away), and lies 1.1 Å off the site.", "At a charge of 0, DD-RSH-CAM leaves a force of 2.0 eV/Å, net of any in the perfect cell, on an atom, so that state might gain up to some tenths of an eV by relaxing.", "That near the conduction-band bottom, and at so high a charge, (−1/−2) may not lie in the gap at all, given the error of the correction for the cell's size.", "The study in r²SCAN has this doubt. By a count of its electrons it could be a donor, but no run at a positive charge gave a state that is counted. r²SCAN's valence band lies above HSE06's, and may cover a donor level. So any level near that band may be wrong, and a positive charge may be stable.", "The study in r²SCAN has these doubts, which the hybrid hasn't tested. A separate search, for the crystal's doping limits, found this defect lower, with a formation energy at the valence-band top of 9.41 eV at a charge of −3 and 10.76 eV at −4, though perhaps on another site. So a stable charge or a level may be missing or wrong here.", "The charge −1 is stable by only 0.04 eV, which is within this method's error, so it may not be stable at all.", "The remaining notes are on the crystal's structure and ground state.", "Another structure of this formula, one from the Materials Project in space group P6_3/mmc, lies 9 meV per atom below the crystal."]}, "run_times": {"this_property": ["Our DFT code, r²SCAN DFPT permittivity and Born charges with their ground state (18 atoms, 128 k-points, further k-points of its own for the field's response): 14 s on 16 vCPUs (AMD EPYC).", "Our DFT code, RPA@r²SCAN dielectric matrix at one q-point with its ground state (18 atoms, 9 k-points, 848 empty bands, 150 eV screening cutoff): 49 s on 16 vCPUs (AMD EPYC).", "Our DFT code, DD-RSH-CAM single point (18 atoms, 128 k-points): 35 s on 16 vCPUs (AMD EPYC).", "Our DFT code, r²SCAN single point (18 atoms, 98 k-points): 10 s on 4 vCPUs (AMD EPYC).", "Our DFT code, HSE06 single point (18 atoms, 128 k-points): 36 s on 16 vCPUs (AMD EPYC).", "Our DFT code, r²SCAN single point with band energies (18 atoms, 162 k-points, bands at 4 k-points): 32 s on 4 vCPUs (Intel Xeon).", "Our DFT code, r²SCAN DFPT Γ-point phonons, permittivity and Born charges with their ground state (18 atoms, 128 k-points, further k-points of its own for the field's response): 39 s on 16 vCPUs (AMD EPYC).", "pydefect, finite-size charge corrections, 19 runs: 2 to 5 s each on 4 vCPUs, summing to 59 s.", "Its runs, timed or not, include those on the perfect crystal, and the semilocal search for the defect's structures."]}}